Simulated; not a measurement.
{"formula": "Rb2RhNp2S6", "space_group": "C2/m", "property": "band gap", "method": {"name": "HSE06, without phonons or spin–orbit coupling", "program": "dft", "known_error": "We have no test on such magnets, and in our tests on four magnetic dioxides of actinides HSE06 missed the measured gap by 0.3 eV on average."}, "notes": ["The least direct gap is taken within one spin.", "HSE06 with spin–orbit coupling isn't set up here for magnets.", "Spin–orbit coupling, which is left out, splits a partly filled f shell, and may change this gap markedly.", "Coordinates of k are in the reciprocal axes of the conventional cell.", "The remaining notes are on the crystal's structure and ground state.", "A partly filled 5f shell has several states in r²SCAN, and a calculation can end in one that is up to 0.1 eV per atom above the lowest, with another gap and another ranking of the magnetic orders.", "The ground state's moments on neptunium are the spins alone, without the orbital moments that spin–orbit coupling brings. The real moments on neptunium, and their order, may be quite different, or they may vanish.", "r²SCAN puts the filled 5f levels of neptunium too high and the empty ones too low, which can close a gap, and then makes its magnetic order unreliable.", "r²SCAN+rVV10 can give a metal moments that are too large, or that the real one lacks, and can choose the wrong order."], "caution": "Some of these results are doubtful; see the notes after them.", "values": {"band_gap_eV": 0.98, "gap_type": "indirect", "valence_top_at": "zone-boundary point k = (0.5, 0.5, −0.5)", "conduction_bottom_at": "zone-boundary point k = (0, 1, 0.5)", "least_direct_gap_eV": 1.11, "least_direct_gap_at": "zone-boundary point k = (0.5, 0.5, −0.5)", "band_gap_with_spin_orbit_eV": null}, "structure": {"cell": {"a": 6.782, "b": 11.25, "c": 8.13, "beta": 106.29}, "sites": [["Rb", "4g", 0, 0.1742, 0], ["Rh", "2c", 0, 0, 0.5], ["Np", "4h", 0, 0.3296, 0.5], ["S", "4i", 0.2358, 0, 0.3182], ["S", "8j", 0.2207, 0.1501, 0.6863]], "relaxed_in": "r²SCAN+rVV10", "starting_structure": "a calculated one from the Alexandria database"}, "ground_state": {"method": "r²SCAN+rVV10", "program": "dft", "energy_above_hull_meV_per_atom": 95, "band_gap_eV": 0.0, "band_gap_with_spin_orbit_eV": 0.0, "magnetic_order": "ferromagnetic", "kind_of_order_is_decided_in_this_method": false}, "notes_on_the_results": {"notes": ["Both edges belong to the majority spin.", "HSE06's state is the lower of two that were found with the d or f orbitals filled differently, by 8 meV per atom.", "The structure was relaxed as a metal's, since r²SCAN+rVV10 leaves it no gap.", "The remaining notes are on the crystal's structure and ground state.", "The magnetic order is undecided, since an order that lay near or below parallel spins in rougher runs has no final run on this structure.", "A distortion to a lower symmetry strains the crystal by up to 1.4% and shifts atoms by up to 0.03 Å, which is averaged out in the structure that is given."]}, "run_times": {"this_property": ["HSE06 single point with band energies, 2 runs (11 atoms, 48 k-points, bands at 11 k-points, spin-polarised): 20 min each on 16 vCPUs.", "PBEsol+U single point, 2 runs (11 atoms, 12 k-points, spin-polarised): 7 to 57 s each on 4 vCPUs (AMD EPYC).", "PBEsol+U search for the lowest filling of the orbitals (11 atoms, 12 k-points, spin-polarised, light settings): 96 s on 4 vCPUs (AMD EPYC).", "Together these used 11 vCPU-hours."]}}